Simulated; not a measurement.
{"formula": "TiVO3", "space_group": "R3c", "property": "electric field gradients and quadrupole couplings", "method": {"name": "r²SCAN+U (U = 1.4 eV on Ti and 1 eV on V)", "program": "dft", "known_error": "In our tests on 74 crystals, none a known magnet or with a U, 83 quadrupole couplings lay typically 10% from the measured ones, but small ones can be far off, and in four salts with nearly degenerate d orbitals Fe's Mössbauer splittings were mostly 1.6 to 3 times too large."}, "notes": ["The gradients are for atoms at rest. Vzz is the tensor's principal value of largest size. A coupling is the size of eQVzz/h, for the isotope's tabulated quadrupole moment Q (Stone, IAEA, INDC(NDS)-0833, 2021).", "The gradients are those of the magnetic state, whose order, uneven filling of the orbitals or slight distortion can give a site a gradient or an asymmetry that the structure's symmetry forbids. Where it makes a site's atoms differ, the largest is given. An NQR line leaves out the hyperfine field of that order, which would split it.", "The remaining notes are on the crystal's structure and ground state.", "In our tests on oxides, the gap in r²SCAN with a U missed measured ones by 0.5 eV on average, and was about as often too wide as too narrow.", "r²SCAN+U can choose the wrong magnetic order, or give one to a crystal that really has none."], "caution": "The crystal's structure or ground state is in some doubt; see the notes after the results.", "structure": {"cell": {"a": 5.079, "c": 13.973}, "sites": [["Ti", "6a", 0, 0, 0], ["V", "6a", 0, 0, 0.2003], ["O", "18b", 0.0122, 0.3689, 0.2685]], "relaxed_in": "r²SCAN+U (U = 1.4 eV on Ti and 1 eV on V)", "starting_structure": "a calculated one from the Materials Project"}, "values": {"sites": {"Ti": {"Vzz_1e21_V_per_m2": 0.37, "asymmetry": 0.0, "isotope": "49Ti", "quadrupole_coupling_size_MHz": 2.22, "highest_NQR_line_MHz": 0.475}, "V": {"Vzz_1e21_V_per_m2": 1.28, "asymmetry": 0.0, "Vzz_axis": "along c", "isotope": "51V", "quadrupole_coupling_size_MHz": 1.6, "highest_NQR_line_MHz": 0.344}, "O": {"Vzz_1e21_V_per_m2": -2.72, "asymmetry": 0.18, "isotope": "17O", "quadrupole_coupling_size_MHz": 1.68, "highest_NQR_line_MHz": 0.502}}}, "ground_state": {"method": "r²SCAN+U", "program": "dft", "energy_above_hull_meV_per_atom": 16, "magnetic_order": "antiferromagnetic"}, "notes_on_the_results": {"notes": ["By Löwdin's projections, V's d orbitals hold 3.51 electrons, and dxy + dx²−y² − (dxz + dyz)/2 − dz² is +0.03, with z along the axis of Vzz. These counts move charge from anions to cations, so they compare only between sites with like neighbours, and to about 0.03 electron. A positive imbalance makes Vzz more positive, but uneven p orbitals, which aren't counted, often outweigh it.", "The remaining notes are on the crystal's structure and ground state.", "The crystal lies 16 meV per atom above another structure of this formula, one from the Materials Project in space group R-3."]}, "run_times": {"this_property": ["r²SCAN+U single point with electric field gradients (10 atoms, 432 k-points, spin-polarised): 12 s on 16 vCPUs (AMD EPYC).", "r²SCAN+U single point (10 atoms, 432 k-points, spin-polarised): 16 s on 16 vCPUs (AMD EPYC).", "Together these used 7.5 vCPU-minutes."]}}